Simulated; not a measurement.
{"material": "amorphous GeO₂", "defect": "O vacancy", "method": "These results are calculated by density functional theory, in the hybrid HSE06 unless a key names another functional. The film is modelled by 6 periodic cells, with no surface, which were chosen from 11 for a low energy and a wide gap. First the learned potential PET-MAD-S 1.6 quenched them from the melt at about 60 K/ps, with springs to keep hot anions from pairing. r²SCAN then aged each by keeping whichever of over 100 local disturbances lowered it, and r²SCAN+rVV10 relaxed it to zero stress. Plain r²SCAN then relaxed its atoms once more. Each site is a random O atom of a cell. The film only relaxes about the defect, and isn't melted or annealed with it. The search can move the defect by a bond or more, and to another place at each charge. Our plane-wave PAW DFT code relaxed each charge at fixed volume and spin, first in r²SCAN (500 eV) from distorted starts and from the neighbouring charges' structures, and then in HSE06 (450 eV) from the best of those, at the k-point (¼, ¼, ¼), with Γ too for the band edges. Spin–orbit coupling and zero-point motion are left out. Charged cells have Kumagai and Oba's correction, and vertical levels that of Gake et al., both in our own code, with the film's dielectric constants from perturbation theory in r²SCAN, at Γ in one to three of its cells.", "known_error": "In our tests, mostly on vacancies, H and main-group guests in oxides and nitrides, a site's thermodynamic level in HSE06 moved by 0.05 eV in VASP at the same structures (root mean square), by 0.2 in a cell four times as large, and by 0.2 with 60% more starts, which moved a mean of six sites by 0.1. Most hardly moved, and a few by 1 eV or more. Those starts moved HSE06's vertical levels by 0.4 eV, and formation energies in both HSE06 and r²SCAN by 0.2, apart from two sites in Si₃N₄. Where we compared them, HSE06's gaps of such cells lay from about 1.5 eV under measured ones (SiO₂ and AlN) to about 1 over (Nb₂O₅), so whether a level near an edge is in a real film's gap isn't settled.", "check_against_measurements": "In HSE06, eleven vertical levels in amorphous oxides were 0.9 eV from measured absorption, photoemission and detrapping energies (root mean square), which misses our bar of 0.6, though an absorption also has the attraction that these leave out. The error in a change was 1.2 eV, against 2.1 for predicting none. HSE06's thermodynamic levels in two silicate glasses failed against redox potentials in melts: under 80% of pairs were in order, and changes were worse than predicting none. A melt compensates each charge and these cells don't, and the errors follow the defect's charge, by about 1 eV for each unit.", "definitions": "A level is the Fermi level at which two relaxed charges are equal in energy, whatever barrier lies between them. A vertical level keeps the atoms of its first charge, and has no attraction between electron and hole. Each method's edges are its own highest filled and lowest empty levels of the same cell with nothing added. They can be tail states, and they and the film's own traps can lie on the miscoordinated atoms that a fast quench leaves. U is the level at which a charge gains an electron less that at which it loses one. It is given only at sites where every carrier is on or beside the defect, so its mean needn't be the difference of the mean levels. A carrier counts as spread if under about half of it lies in a sphere of 15 atoms' volume. So small a cell can't hold a shallow, hydrogen-like state. A state with no unpaired electron is spin-restricted. Each method has its own state of each charge, which is the lowest that it found, except that one with a spread carrier has to be 0.7 eV lower to count, and one with a carrier trapped elsewhere 0.5 eV. Charges that weren't tried can be lower, as the film itself can trap further carriers. A bond is any contact within 0.45 Å of the covalent radii's sum that no third atom bridges at over 80°. Formation energies have the Fermi level at the method's own valence edge, and exchange atoms with O₂ molecules. They leave out what the glass itself gained, where undoing the defect shows a gain. That as first relaxed is of the vacancy where it was made, with no search. An atom's spin or share is that in its Voronoi cell.", "charges_tried": ["+2", "+1", "0", "−1", "−2"], "site": "4 of 6", "place_angstrom": [0.98, 3.76, 10.89], "bonds_of_the_O_that_was_there_in_r2scan": "Ge at 1.75, Ge at 1.75 Å", "the_host_cells_atoms_by_number_of_bonds_in_r2scan": {"Ge": {"4": 35, "5": 1}, "O": {"2": 71, "3": 1}}, "structure_before_relaxing_made_from_the_r2scan_host": {"lattice_angstrom": [[11.869, 0.055, -0.05], [0.055, 12.059, -0.165], [-0.05, -0.165, 12.231]], "positions_angstrom": {"Ge1": [2.55, 2.88, 2.69], "Ge2": [0.16, 8.13, 9.55], "Ge3": [2.22, 9.86, 6.77], "Ge4": [2.23, 8.12, 4.3], "Ge5": [9.19, 2.96, 6.04], "Ge6": [11.21, 7.44, 3.66], "Ge7": [11.16, 3.97, 8.07], "Ge8": [5.9, 1.23, 11.0], "Ge9": [8.82, 8.25, 9.52], "Ge10": [4.68, 5.85, 8.45], "Ge11": [6.89, 10.37, 10.67], "Ge12": [6.5, 4.24, 6.69], "Ge13": [1.86, 4.73, -0.04], "Ge14": [11.54, 9.73, 1.49], "Ge15": [11.7, 7.22, 0.14], "Ge16": [7.9, 3.45, 0.23], "Ge17": [6.11, 8.48, 0.77], "Ge18": [5.13, 2.55, 4.39], "Ge19": [2.1, 11.96, 1.6], "Ge20": [2.7, 9.53, 9.87], "Ge21": [6.92, 7.27, 6.94], "Ge22": [1.34, 5.29, 4.46], "Ge23": [8.05, 2.07, 3.3], "Ge24": [4.08, 11.91, 5.46], "Ge25": [1.48, 6.04, 7.77], "Ge26": [4.33, 10.14, 2.8], "Ge27": [8.66, 8.74, 4.87], "Ge28": [9.0, 0.45, 7.82], "Ge29": [9.6, 11.22, 3.54], "Ge30": [2.97, 0.39, 11.22], "Ge31": [4.07, 6.73, 11.26], "Ge32": [6.05, 11.85, 8.08], "Ge33": [10.84, 10.35, 6.32], "Ge34": [8.56, 6.64, -0.04], "Ge35": [0.94, 2.29, 9.94], "Ge36": [9.85, 2.2, 10.27], "O37": [4.37, 1.22, 11.84], "O38": [3.28, 5.21, 11.53], "O39": [9.49, 7.68, 3.72], "O40": [2.87, 8.48, 5.87], "O41": [5.21, 7.05, 7.27], "O42": [9.08, 0.69, 3.06], "O43": [11.48, 9.03, -0.09], "O44": [8.48, 9.67, 10.5], "O45": [2.34, 1.27, 9.86], "O46": [1.59, 5.37, 6.18], "O47": [4.82, 11.51, 6.96], "O48": [8.25, 10.3, 4.19], "O49": [10.06, 11.11, 7.69], "O50": [2.01, 1.22, 2.9], "O51": [0.86, 10.82, 2.06], "O52": [10.17, 6.46, 0.57], "O53": [7.54, 5.65, 6.63], "O54": [7.71, 5.16, 0.26], "O55": [5.86, 9.32, 11.59], "O56": [7.14, 8.13, 5.43], "O57": [6.97, 11.96, 11.39], "O58": [2.97, 5.57, 8.55], "O59": [11.41, 1.43, 10.43], "O60": [11.81, 8.03, 2.08], "O61": [10.42, 8.44, 8.9], "O62": [5.25, 6.39, 10.01], "O63": [7.65, 2.96, 6.9], "O64": [6.16, 10.44, 9.09], "O65": [4.88, 11.04, 4.17], "O66": [0.99, 5.97, 0.82], "O67": [6.55, 1.58, 4.04], "O68": [5.6, 1.16, 9.27], "O69": [3.53, 10.83, 10.68], "O70": [0.2, 6.82, 10.7], "O71": [10.42, 4.11, 6.49], "O72": [7.63, 2.86, 1.83], "O73": [0.49, 8.37, 4.62], "O74": [2.22, 3.44, 1.09], "O75": [8.57, 6.8, 10.47], "O76": [0.52, 10.03, 7.06], "O77": [4.27, 3.02, 2.95], "O78": [3.05, 8.03, 10.7], "O79": [5.58, 4.02, 5.22], "O80": [4.06, 1.57, 5.38], "O81": [1.22, 7.71, 8.17], "O82": [4.9, 7.24, 0.55], "O83": [5.77, 9.34, 2.24], "O84": [9.91, 8.88, 6.08], "O85": [9.36, 2.65, 11.87], "O86": [0.59, 2.75, 8.27], "O87": [3.69, 11.22, 1.59], "O88": [1.74, 0.5, 0.17], "O89": [1.66, 3.67, 3.96], "O90": [2.48, 11.26, 5.71], "O91": [5.43, 4.32, 8.06], "O92": [10.85, 11.23, 4.78], "O93": [9.81, 1.43, 6.62], "O94": [7.74, 8.15, 8.17], "O95": [8.78, 1.07, 9.45], "O96": [2.99, 9.04, 3.05], "O97": [2.46, 6.46, 3.79], "O98": [8.94, 3.17, 4.34], "O99": [7.73, 7.87, 0.89], "O100": [10.05, 10.32, 2.1], "O101": [0.96, 9.63, 10.01], "O102": [9.92, 3.64, 9.26], "O103": [11.85, 5.51, 8.38], "O104": [7.47, 12.08, 7.09], "O105": [3.17, 9.77, 8.22], "O106": [11.57, 5.76, 3.92], "O107": [6.6, 2.77, 11.36]}}, "gap_in_hse06_ev": 5.14, "gap_in_r2scan_ev": 3.87, "levels": [{"charges": "+2/+1", "above_valence_edge_in_hse06_ev": 2.7, "below_conduction_edge_in_hse06_ev": 2.44, "above_valence_edge_in_r2scan_ev": 1.74}, {"charges": "+1/0", "above_valence_edge_in_hse06_ev": 2.33, "below_conduction_edge_in_hse06_ev": 2.81, "above_valence_edge_in_r2scan_ev": 1.52}, {"charges": "0/−1", "above_valence_edge_in_hse06_ev": 5.0, "below_conduction_edge_in_hse06_ev": 0.14, "above_valence_edge_in_r2scan_ev": 4.01}, {"charges": "−1/−2", "above_valence_edge_in_hse06_ev": 4.65, "below_conduction_edge_in_hse06_ev": 0.48, "above_valence_edge_in_r2scan_ev": 3.7}, {"charges": "+2/0", "above_valence_edge_in_hse06_ev": 2.51, "below_conduction_edge_in_hse06_ev": 2.62, "above_valence_edge_in_r2scan_ev": 1.63}, {"charges": "0/−2", "above_valence_edge_in_hse06_ev": 4.83, "below_conduction_edge_in_hse06_ev": 0.31, "above_valence_edge_in_r2scan_ev": 3.85}], "vertical_levels": [{"from_charge": "+1", "to_charge": "+2", "above_valence_edge_in_hse06_ev": 0.69, "below_conduction_edge_in_hse06_ev": 4.44}, {"from_charge": "+1", "to_charge": "0", "above_valence_edge_in_hse06_ev": 4.86, "below_conduction_edge_in_hse06_ev": 0.27}, {"from_charge": "0", "to_charge": "+1", "above_valence_edge_in_hse06_ev": -0.13, "below_conduction_edge_in_hse06_ev": 5.27, "notes_on_hse06": ["Here it lies within the valence band."]}, {"from_charge": "−1", "to_charge": "0", "above_valence_edge_in_hse06_ev": 3.34, "below_conduction_edge_in_hse06_ev": 1.8}, {"from_charge": "−1", "to_charge": "−2", "above_valence_edge_in_hse06_ev": 6.29, "below_conduction_edge_in_hse06_ev": -1.15, "notes_on_hse06": ["Here it lies within the conduction band."]}, {"from_charge": "−2", "to_charge": "−1", "above_valence_edge_in_hse06_ev": 3.19, "below_conduction_edge_in_hse06_ev": 1.95}], "u_by_charge_in_hse06_ev": {"+1": -0.37, "0": 2.67, "−1": -0.35}, "neutral_formation_energy_as_first_relaxed_in_hse06_ev": 3.28, "neutral_formation_energy_as_first_relaxed_in_r2scan_ev": 3.39, "states_in_hse06": [{"charge": "+2", "unpaired_electrons": 0, "lowest_of_the_charges_tried_at_fermi_levels": "below 2.51 eV", "formation_energy_in_hse06_ev": -1.82, "formation_energy_in_r2scan_ev": 0.04, "correction_included_in_hse06_ev": 0.83, "O_atoms_that_moved_over_1.2_angstrom_and_may_have_moved_the_defect": 5, "unpaired_electrons_tried_in_either_method": [0], "starts": {"HSE06": 1, "r²SCAN": 13}, "largest_force_ev_per_angstrom": 0.028, "relaxed_positions_of_atoms_that_moved_over_0.15_angstrom": {"Ge2": [-0.07, 8.0, 9.48], "Ge3": [2.68, 9.8, 6.84], "Ge5": [9.11, 3.03, 6.3], "Ge7": [11.38, 3.56, 8.48], "Ge8": [5.75, 1.11, 10.99], "Ge9": [8.69, 8.37, 9.63], "Ge10": [4.65, 6.12, 8.23], "Ge11": [6.47, 10.18, 10.72], "Ge12": [6.43, 4.41, 6.48], "Ge13": [2.06, 5.04, 0.35], "Ge15": [11.53, 7.29, 0.11], "Ge16": [7.85, 3.24, 0.29], "Ge17": [6.0, 8.16, 0.75], "Ge18": [5.24, 2.57, 4.18], "Ge19": [2.17, 11.96, 1.47], "Ge20": [2.69, 9.23, 9.94], "Ge21": [6.99, 7.44, 6.85], "Ge23": [8.31, 2.38, 3.4], "Ge24": [4.61, 11.91, 5.46], "Ge25": [1.4, 5.86, 7.76], "Ge27": [8.84, 9.17, 5.06], "Ge28": [9.29, 0.46, 7.83], "Ge29": [9.88, 11.56, 3.58], "Ge30": [2.76, 0.07, 10.9], "Ge31": [4.09, 6.57, 11.16], "Ge32": [6.48, 11.74, 8.17], "Ge33": [11.36, 10.56, 6.21], "Ge34": [8.55, 6.43, -0.13], "Ge35": [0.22, 0.5, 9.07], "Ge36": [10.0, 1.98, 10.52], "O37": [4.01, 1.26, 10.89], "O38": [3.14, 5.06, 11.34], "O39": [9.61, 7.99, 4.01], "O40": [3.11, 8.53, 5.74], "O41": [5.28, 7.34, 7.17], "O42": [9.45, 1.08, 3.17], "O44": [8.14, 9.72, 10.6], "O45": [1.84, 0.04, 9.38], "O46": [1.42, 5.19, 6.18], "O47": [5.94, 11.96, 6.56], "O48": [8.55, 10.72, 4.32], "O49": [10.98, 11.68, 7.72], "O50": [1.87, 1.22, 2.75], "O51": [1.06, 10.69, 1.85], "O53": [7.46, 5.82, 6.4], "O54": [7.89, 4.85, -0.35], "O55": [5.65, 8.85, 11.48], "O56": [7.32, 8.54, 5.55], "O57": [6.33, 11.68, 11.6], "O58": [2.95, 6.29, 8.36], "O59": [11.19, 0.68, 10.5], "O60": [11.65, 8.14, 2.08], "O61": [10.28, 8.82, 9.14], "O62": [5.22, 6.31, 9.88], "O63": [7.5, 3.14, 6.98], "O64": [5.81, 10.44, 9.11], "O65": [5.01, 10.81, 4.19], "O66": [1.0, 6.23, 0.88], "O67": [6.72, 1.74, 3.78], "O68": [6.31, 1.13, 9.32], "O69": [3.41, 10.51, 10.87], "O70": [-0.06, 6.74, 10.69], "O71": [10.3, 3.97, 7.17], "O72": [8.09, 3.37, 1.99], "O73": [0.61, 8.46, 4.6], "O74": [2.06, 3.54, 1.12], "O76": [0.96, 10.05, 6.98], "O77": [4.21, 3.0, 2.81], "O78": [2.89, 7.79, 10.88], "O79": [5.63, 4.07, 4.96], "O80": [4.24, 1.48, 5.1], "O81": [0.4, 7.26, 7.95], "O82": [4.82, 6.87, 0.52], "O83": [5.73, 9.2, 2.1], "O84": [10.05, 9.44, 6.32], "O85": [9.07, 2.01, 11.95], "O86": [0.2, 1.94, 8.12], "O87": [3.8, 11.35, 1.66], "O90": [3.19, 11.37, 6.31], "O91": [5.17, 4.55, 7.68], "O92": [11.26, 11.44, 4.71], "O93": [9.4, 1.29, 6.31], "O95": [9.11, 1.67, 9.04], "O98": [8.99, 3.45, 4.61], "O99": [7.58, 7.47, 0.89], "O100": [10.18, 10.65, 2.11], "O101": [0.96, 9.37, 9.82], "O102": [10.74, 3.5, 10.12], "O103": [12.7, 4.63, 8.73], "O104": [8.16, 11.3, 7.87], "O105": [3.35, 9.27, 8.34], "O107": [6.28, 2.43, 11.97]}}, {"charge": "+1", "unpaired_electrons": 1, "carriers": "on or beside the defect", "formation_energy_in_hse06_ev": 0.88, "formation_energy_in_r2scan_ev": 1.78, "correction_included_in_hse06_ev": 0.16, "O_atoms_that_moved_over_1.2_angstrom_and_may_have_moved_the_defect": 4, "atoms_with_most_spin": [{"atom": "Ge13", "spin": 0.59, "from_where_the_vacancy_was_made_angstrom": 1.6, "bonds": "O at 1.76, O at 1.76, O at 1.79 Å"}, {"atom": "O66", "spin": 0.14, "from_where_the_vacancy_was_made_angstrom": 3.1, "bonds": "Ge at 1.76, Ge at 1.79 Å"}], "unpaired_electrons_tried_in_either_method": [1], "starts": {"HSE06": 1, "r²SCAN": 22}, "largest_force_ev_per_angstrom": 0.048, "relaxed_positions_of_atoms_that_moved_over_0.15_angstrom": {"Ge2": [-0.1, 8.0, 9.44], "Ge3": [2.69, 9.81, 6.89], "Ge5": [9.08, 3.0, 6.3], "Ge6": [11.27, 7.54, 3.75], "Ge7": [11.36, 3.56, 8.47], "Ge8": [5.73, 1.12, 10.97], "Ge9": [8.68, 8.38, 9.65], "Ge10": [4.62, 6.12, 8.3], "Ge11": [6.46, 10.19, 10.76], "Ge12": [6.4, 4.4, 6.53], "Ge13": [1.63, 4.73, -0.09], "Ge16": [7.84, 3.25, 0.29], "Ge17": [5.95, 8.12, 0.76], "Ge18": [5.23, 2.57, 4.21], "Ge20": [2.68, 9.16, 9.99], "Ge21": [6.98, 7.42, 6.89], "Ge23": [8.29, 2.33, 3.41], "Ge24": [4.61, 11.91, 5.49], "Ge25": [1.36, 5.85, 7.73], "Ge27": [8.84, 9.12, 5.08], "Ge28": [9.28, 0.43, 7.84], "Ge29": [9.87, 11.5, 3.56], "Ge30": [2.73, 0.04, 10.92], "Ge31": [3.96, 6.43, 11.24], "Ge32": [6.47, 11.71, 8.18], "Ge33": [11.36, 10.53, 6.21], "Ge34": [8.55, 6.46, -0.11], "Ge35": [0.22, 0.49, 9.07], "Ge36": [9.98, 1.97, 10.52], "O37": [3.99, 1.22, 10.9], "O38": [3.11, 4.93, 11.32], "O39": [9.62, 7.92, 4.07], "O40": [3.14, 8.57, 5.78], "O41": [5.28, 7.32, 7.22], "O42": [9.42, 1.02, 3.16], "O44": [8.13, 9.72, 10.63], "O45": [1.83, 0.03, 9.39], "O46": [1.35, 5.14, 6.18], "O47": [5.97, 11.87, 6.55], "O48": [8.54, 10.66, 4.32], "O49": [10.97, 11.67, 7.72], "O51": [1.0, 10.76, 1.92], "O53": [7.46, 5.8, 6.46], "O54": [7.92, 4.86, -0.32], "O55": [5.63, 8.89, 11.54], "O56": [7.31, 8.5, 5.56], "O57": [6.35, 11.72, 11.6], "O58": [2.91, 6.31, 8.31], "O59": [11.18, 0.68, 10.5], "O60": [11.72, 8.13, 2.17], "O61": [10.26, 8.85, 9.15], "O63": [7.48, 3.11, 6.98], "O64": [5.8, 10.43, 9.15], "O65": [4.97, 10.84, 4.17], "O66": [1.07, 6.21, 0.75], "O67": [6.71, 1.71, 3.85], "O68": [6.27, 1.11, 9.3], "O69": [3.38, 10.48, 10.89], "O70": [-0.17, 6.71, 10.61], "O71": [10.26, 3.95, 7.16], "O72": [8.05, 3.31, 2.0], "O73": [0.6, 8.41, 4.72], "O74": [2.07, 3.51, 1.09], "O76": [0.97, 10.09, 7.0], "O78": [2.85, 7.74, 10.94], "O79": [5.62, 4.08, 5.0], "O80": [4.27, 1.5, 5.2], "O81": [0.36, 7.26, 7.91], "O82": [4.81, 6.83, 0.55], "O83": [5.68, 9.14, 2.15], "O84": [10.04, 9.43, 6.35], "O85": [9.06, 2.0, 11.96], "O86": [0.19, 1.94, 8.12], "O90": [3.22, 11.38, 6.38], "O91": [5.16, 4.55, 7.74], "O92": [11.25, 11.41, 4.7], "O93": [9.37, 1.25, 6.32], "O95": [9.08, 1.64, 9.04], "O97": [2.5, 6.45, 3.94], "O98": [8.99, 3.4, 4.61], "O99": [7.56, 7.48, 0.9], "O100": [10.17, 10.57, 2.1], "O101": [0.96, 9.34, 9.8], "O102": [10.69, 3.5, 10.1], "O103": [12.66, 4.64, 8.72], "O104": [8.16, 11.27, 7.92], "O105": [3.35, 9.26, 8.38], "O107": [6.27, 2.46, 11.92]}}, {"charge": "0", "unpaired_electrons": 0, "carriers": "on or beside the defect", "lowest_of_the_charges_tried_at_fermi_levels": "above 2.51 eV and below 4.83 eV", "formation_energy_in_hse06_ev": 3.21, "formation_energy_in_r2scan_ev": 3.3, "O_atoms_that_moved_over_1.2_angstrom_and_may_have_moved_the_defect": 1, "shortest_new_or_shortened_unbridged_contacts_between_the_films_cations": ["Ge7–Ge35 at 2.44 Å"], "other_minima": [{"uncorrected_energy_over_this_in_hse06_ev": 0.07, "unpaired_electrons": 0}], "unpaired_electrons_tried_in_either_method": [0, 2], "starts": {"HSE06": 2, "r²SCAN": 37}, "largest_force_ev_per_angstrom": 0.051, "relaxed_positions_of_atoms_that_moved_over_0.15_angstrom": {"Ge5": [9.39, 2.88, 6.19], "Ge7": [11.37, 3.74, 8.3], "Ge12": [6.68, 4.25, 6.77], "Ge23": [8.19, 2.1, 3.39], "O38": [3.16, 5.26, 11.37], "O49": [9.95, 10.96, 7.69], "O58": [3.05, 5.52, 8.42], "O63": [7.84, 3.0, 7.0], "O71": [10.73, 3.88, 6.66], "O72": [7.84, 3.07, 2.01], "O74": [2.44, 3.6, 1.17], "O79": [5.72, 4.0, 5.32], "O85": [9.33, 2.51, 11.93], "O86": [0.89, 3.61, 11.12], "O91": [5.59, 4.35, 8.13], "O93": [9.91, 1.33, 6.79], "O95": [8.76, 0.94, 9.53], "O98": [9.15, 3.06, 4.48], "O103": [12.05, 5.3, 8.55], "O107": [6.54, 2.71, 11.6]}}, {"charge": "−1", "unpaired_electrons": 1, "carriers": "on or beside the defect", "formation_energy_in_hse06_ev": 8.21, "formation_energy_in_r2scan_ev": 7.31, "correction_included_in_hse06_ev": 0.29, "O_atoms_that_moved_over_1.2_angstrom_and_may_have_moved_the_defect": 1, "shortest_new_or_shortened_unbridged_contacts_between_the_films_cations": ["Ge13–Ge15 at 2.76 Å"], "atoms_with_most_spin": [{"atom": "Ge15", "spin": 0.35, "from_where_the_vacancy_was_made_angstrom": 3.6, "bonds": "O at 1.80, O at 1.82, O at 1.92, Ge at 2.76 Å"}, {"atom": "Ge13", "spin": 0.26, "from_where_the_vacancy_was_made_angstrom": 1.6, "bonds": "O at 1.79, O at 1.82, O at 1.82, Ge at 2.76 Å"}], "unpaired_electrons_tried_in_either_method": [1], "starts": {"HSE06": 1, "r²SCAN": 33}, "largest_force_ev_per_angstrom": 0.024, "relaxed_positions_of_atoms_that_moved_over_0.15_angstrom": {"Ge6": [11.21, 7.46, 3.81], "Ge13": [1.54, 4.71, -0.07], "Ge15": [11.9, 7.07, 0.12], "Ge31": [4.04, 6.62, 11.39], "Ge34": [8.67, 6.64, 0.08], "Ge35": [1.0, 2.15, 9.8], "O37": [4.33, 1.25, 11.66], "O38": [3.09, 5.33, 11.94], "O39": [9.49, 7.65, 3.96], "O41": [5.21, 7.06, 7.47], "O45": [2.23, 0.93, 9.68], "O47": [4.96, 11.41, 6.87], "O49": [10.29, 11.3, 7.7], "O51": [0.77, 10.84, 1.94], "O56": [7.11, 8.22, 5.6], "O60": [11.81, 8.17, 2.34], "O62": [5.2, 6.1, 10.18], "O66": [1.58, 3.72, -1.6], "O73": [0.53, 8.22, 4.89], "O74": [1.98, 3.45, 1.16], "O78": [3.18, 7.94, 10.63], "O84": [9.86, 9.01, 6.23], "O86": [0.5, 2.58, 8.15], "O104": [7.58, 11.93, 7.14]}}, {"charge": "−2", "unpaired_electrons": 0, "carriers": "on or beside the defect", "lowest_of_the_charges_tried_at_fermi_levels": "above 4.83 eV", "formation_energy_in_hse06_ev": 12.86, "formation_energy_in_r2scan_ev": 11.0, "correction_included_in_hse06_ev": 1.2, "unpaired_electrons_tried_in_either_method": [0], "starts": {"HSE06": 1, "r²SCAN": 32}, "largest_force_ev_per_angstrom": 0.014, "relaxed_positions_of_atoms_that_moved_over_0.15_angstrom": {"Ge1": [2.65, 3.07, 2.71], "Ge2": [-0.04, 8.07, 9.38], "Ge5": [9.16, 3.02, 6.21], "Ge7": [11.32, 3.53, 8.29], "Ge9": [8.69, 8.22, 9.44], "Ge10": [4.59, 6.03, 8.3], "Ge12": [6.53, 4.34, 6.84], "Ge13": [1.39, 4.69, -0.14], "Ge14": [11.67, 9.97, 1.5], "Ge15": [11.73, 7.47, 0.09], "Ge16": [8.18, 3.21, 0.21], "Ge17": [5.88, 8.23, 0.74], "Ge19": [2.23, 12.13, 1.62], "Ge20": [2.41, 9.62, 9.93], "Ge21": [6.91, 7.32, 6.79], "Ge23": [8.16, 2.25, 3.41], "Ge25": [1.37, 5.78, 7.69], "Ge27": [8.64, 8.81, 4.73], "Ge29": [9.65, 11.33, 3.45], "Ge30": [2.84, 0.61, 11.13], "Ge31": [3.59, 6.74, 11.18], "Ge35": [0.84, 0.57, 8.88], "Ge36": [10.11, 1.76, 10.37], "O38": [2.79, 5.25, 11.12], "O40": [2.93, 8.62, 5.88], "O41": [5.21, 7.11, 7.06], "O42": [9.19, 0.88, 3.19], "O43": [11.79, 9.28, -0.08], "O45": [2.23, 1.47, 9.79], "O46": [0.78, 5.4, 6.11], "O48": [8.3, 10.35, 3.98], "O49": [10.26, 11.21, 7.61], "O50": [2.28, 1.35, 2.94], "O51": [0.92, 11.08, 2.13], "O52": [10.1, 7.04, 0.64], "O54": [8.45, 4.88, -0.06], "O58": [3.07, 5.47, 7.72], "O59": [11.5, 0.78, 10.29], "O60": [11.82, 8.33, 2.16], "O61": [10.23, 8.36, 8.68], "O62": [4.75, 6.78, 9.84], "O63": [7.61, 3.01, 7.05], "O64": [5.96, 10.4, 9.23], "O66": [1.1, 6.38, 0.72], "O67": [6.65, 1.74, 4.1], "O68": [5.75, 1.13, 9.25], "O69": [3.15, 10.94, 10.76], "O70": [-0.28, 6.92, 10.63], "O71": [10.3, 4.07, 6.93], "O72": [7.87, 3.05, 1.91], "O73": [0.46, 8.17, 4.72], "O74": [2.41, 3.93, 1.28], "O75": [8.4, 6.82, 10.43], "O76": [0.51, 9.76, 6.87], "O77": [4.38, 3.16, 3.09], "O78": [2.64, 8.19, 10.89], "O79": [5.52, 4.04, 5.45], "O80": [4.2, 1.53, 5.45], "O81": [1.05, 7.41, 8.16], "O82": [4.57, 7.14, 0.42], "O83": [5.58, 9.08, 2.25], "O84": [9.77, 9.0, 6.03], "O85": [9.45, 2.01, 11.98], "O86": [0.22, 2.01, 7.89], "O88": [1.81, 0.81, 0.28], "O90": [2.48, 11.37, 5.81], "O91": [5.6, 4.6, 8.28], "O93": [9.53, 1.33, 6.41], "O94": [7.56, 8.19, 8.13], "O96": [2.85, 9.01, 3.1], "O97": [2.53, 6.39, 4.09], "O98": [8.95, 3.37, 4.51], "O99": [7.38, 7.38, 0.88], "O100": [10.12, 10.61, 1.93], "O101": [0.67, 9.62, 9.73], "O102": [10.27, 3.36, 9.68], "O103": [12.38, 4.82, 8.73], "O104": [7.51, 11.76, 7.19], "O105": [3.06, 9.68, 8.3], "O106": [11.63, 5.77, 3.52], "O107": [6.71, 2.66, 11.5]}}]}